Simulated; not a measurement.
{"formula": "NbP2S6", "space_group": "P1", "property": "Bader charges", "method": {"name": "r²SCAN+rVV10, with Bader's analysis of the density", "program": "our DFT code", "known_error": "In our tests on over 100 crystals, our DFT code's and VASP's mean charges of an element differed by 0.01 e in the median, and by about 0.3 e at most, in perchlorates, where our DFT code's match a calculation with all the electrons."}, "notes": ["Sites are numbered by element in the order of the structure's list, and are given only where an element's atoms differ by 0.05 e or more.", "A Bader charge is not an oxidation state: in a salt it's usually smaller, and in an alloy it also counts how the atoms share the space.", "Our own script averages the atoms' charges, and gives any maximum of the density on a bond between two like atoms of a non-metal or metalloid to those atoms.", "The remaining notes are on the crystal's structure and ground state.", "Without a U, the gap in r²SCAN+rVV10 of a compound with moments on an open d shell can be several times too narrow.", "r²SCAN+rVV10 can choose the wrong magnetic order, or give one to a crystal that really has none."], "caution": "The crystal's structure or ground state is in some doubt; see the notes after the results.", "structure": {"cell": {"a": 5.988, "b": 6.06, "c": 7.207, "alpha": 65.69, "beta": 65.79, "gamma": 60.43}, "sites": [["Nb", "1a", 0, 0, 0], ["P", "1a", 0.6274, 0.5848, 0.1709], ["P", "1a", 0.7315, 0.6981, 0.8272], ["S", "1a", 0.0767, 0.3885, 0.7439], ["S", "1a", 0.2592, 0.868, 0.252], ["S", "1a", 0.4226, 0.7434, 0.7506], ["S", "1a", 0.6164, 0.2216, 0.2549], ["S", "1a", 0.7933, 0.033, 0.7456], ["S", "1a", 0.9172, 0.5774, 0.2479]], "relaxed_in": "r²SCAN+rVV10", "starting_structure": "a calculated one from the Alexandria database"}, "values": {"mean_charges_e": {"Nb": 1.87, "P": 1.26, "S": -0.73}, "charges_of_unlike_sites_e": {"S1": -0.68, "S2": -0.73, "S3": -0.79, "S4": -0.68, "S5": -0.73, "S6": -0.79}, "mean_basin_volumes_Å3": {"Nb": 13.4, "P": 11.1, "S": 27.4}}, "ground_state": {"method": "r²SCAN+rVV10", "program": "our DFT code", "energy_above_hull_meV_per_atom": 39, "magnetic_order": "ferromagnetic", "kind_of_order_is_decided_in_this_method": false}, "notes_on_the_results": {"notes": ["The remaining notes are on the crystal's structure and ground state.", "The crystal's relaxation began in space group R3 with 9 atoms in the primitive cell, and didn't keep that symmetry.", "The magnetic order is undecided, since the lowest states are too close to rank with confidence."]}, "run_times": {"this_property": ["Our DFT code, r²SCAN+rVV10 single point with Bader charges (9 atoms, 210 k-points, spin-polarised): 33 s on 16 vCPUs (AMD EPYC)."]}}